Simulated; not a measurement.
{"formula": "Th6CoTl2", "space_group": "P-62m", "property": "optical response and colour of a metal", "method": {"name": "r²SCAN", "program": "dft", "known_error": "In our tests on 21 metals, its reflectance near 633 nm missed the measured one by 4 percentage points in the median, but by 19 to 28 in copper, TiN and AuAl₂, and in an earlier test by 38 in VN."}, "notes": ["The spectrum is that of independent particles, without local fields or spin–orbit coupling. The free electrons' damping isn't calculated, but taken as 0.1 eV. The transitions between bands are smeared by 0.1 eV, and their lifetimes, which would smooth peaks and dips, are left out.", "A reflectance is a flat surface's at normal incidence, and the colour is that of its mirror reflection in daylight. They and ε are means over polarisations. The film is free-standing and has that mean ε, and the sunlight is AM1.5G. The sphere is far smaller than the wavelength, and a value for a range is a mean over photon energy.", "The lowest plasmon is taken as the first energy at which ε₁ rises through zero with an ε₂ under 2, or under 5 if that zero is sharp. The strongest peak of energy loss can lie far higher. Over 8 eV ε₁ often grazes zero, so the plasmon can be many eV wide, and another zero could have counted. Its energy hasn't been tested against measurement."], "values": {"unscreened_plasma_energy_of_free_electrons_eV": 3.76, "least_unscreened_plasma_energy_over_polarisations_eV": 2.91, "polarisation_of_plasmon_and_onset": "along c", "lowest_plasmon_eV": 12.21, "interband_onset_eV": null, "reflectance_percent": {"450 nm": 65, "550 nm": 70, "633 nm": 69, "650 nm": 70}, "permittivity_at_633_nm": {"ε1": -14, "ε2": 28}, "interband_ε2": {"0.5 eV": 123, "0.75 eV": 77, "1 eV": 54, "1.25 eV": 50, "1.5 eV": 42, "2 eV": 27, "3 eV": 12, "5 eV": 6.6}, "plasmonic_quality_−ε1/ε2_at_633_nm": 0.51, "colour_CIELAB": {"L*": 87, "a*": -1, "b*": 3, "C*": 3}, "sunlight_absorbed_by_an_opaque_piece_percent": 30, "daylight_through_a_10_nm_film_percent": 16, "width_of_hyperbolic_range_eV": 0.0, "absorption_of_a_small_sphere_in_water_um2_per_um3": {"400 to 700 nm": 13, "700 to 1350 nm": 3.0}, "mean_interband_ε2_from_800_to_2500_nm": 65}, "structure": {"cell": {"a": 8.932, "c": 3.732}, "sites": [["Th", "3f", 0.4004, 0, 0], ["Th", "3g", 0.7639, 0, 0.5], ["Co", "1a", 0, 0, 0], ["Tl", "2d", "1/3", "2/3", 0.5]], "relaxed_in": "r²SCAN", "starting_structure": "a calculated one from the Alexandria database"}, "ground_state": {"method": "r²SCAN", "program": "dft", "energy_above_hull_meV_per_atom": 0, "magnetic_order": "none"}, "notes_on_the_results": {"notes": ["The free electrons' plasma energy is 3.76 eV (2.9 across c and 5.0 along c). The plasmon is given for light polarised along c, where the crystal conducts best. With the transitions between bands, the lowest plasmon lies at 12.21 eV, where that polarisation's ε₁ rises through zero and ε₂, with the free electrons' part, is 0.83.", "For light polarised along c, the ε₂ of the transitions between bands is already over 1 at 0.3 eV, the lowest energy that is looked at, so no onset is given. A clear window, in which it stays under 1 just above the plasmon, is looked for only where the plasmon lies under 5 eV.", "At 633 nm, depending on the polarisation, it reflects 67% across c and 74% along c, a contrast of 7 points.", "The absorption of a small sphere of it in water has no strong, clear peak between 0.5 and 5 eV, but rises to 80 μm² per μm³ by 5 eV. The sphere's plasmon needs ε₁ near −3.5 and a small ε₂."]}, "run_times": {"this_property": ["r²SCAN single point with independent-particle optics (9 atoms, 300 k-points, 208 bands, k·p interpolation between the k-points): 4.9 min on 4 vCPUs (Intel Xeon)."]}}